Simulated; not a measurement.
{"formula": "Cs3Cu2MnCl8", "space_group": "P2_1/m", "property": "relaxed structure and formation energy", "method": {"name": "r²SCAN+U+rVV10 (U = 1.7 eV on Mn)", "program": "dft", "known_error": "On oxides and halides with a U in our tests, it missed measured formation enthalpies by 0.03 eV per atom and volumes by 2% on average. Its competing phases and elements may have used any of our builds. Put on one zero, their energies agreed within 0.13 meV per atom in nine of ten, but about one magnetic run in fifty ended in another state."}, "notes": ["A learned potential took the relaxation's first steps, and DFT finished it. No distortion of lower symmetry was looked for, except any that an order of spins or orbitals brings, so the crystal may be unstable against one.", "The hull is built from a list of measured and predicted phases of these elements, in the same method. Most of those were relaxed by a learned potential and then loosely by DFT, which in a few left the potential's cell as it was.", "The energies of the metals with a U, and of O₂, F₂ and Cl₂, each have a shift that is fitted to measured formation enthalpies.", "The states at the Fermi level are averaged over about 0.1 eV.", "A label such as Cs1 counts that element's sites, in the structure's order.", "The formation energy is relative to bcc Cs, fcc Cu, Mn's fitted energy and Cl₂'s fitted energy.", "Our list of phases has no other structure of this formula, so none was compared.", "r²SCAN binds monovalent Cu in halides too weakly against divalent Cu and the metal, by 0.3 to 0.5 eV for each Cu atom in our tests against measurement. So it makes the real CuCl, CuBr and CuI unstable, and halides with less Cu too stable.", "r²SCAN+U+rVV10 can choose the wrong magnetic order, or give one to a crystal that really has none."], "caution": "Some of these results are doubtful; see the notes after them.", "structure": {"cell": {"a": 9.232, "b": 7.083, "c": 12.373, "beta": 91.35}, "sites": [["Cs", "2e", 0.0103, 0.25, 0.2646], ["Cs", "2e", 0.3467, 0.25, 0.9165], ["Cs", "2e", 0.6471, 0.25, 0.591], ["Cu", "2e", 0.2223, 0.25, 0.5856], ["Cu", "2e", 0.7763, 0.25, 0.9204], ["Mn", "2e", 0.5057, 0.25, 0.251], ["Cl", "2e", 0.3493, 0.25, 0.4125], ["Cl", "2e", 0.6792, 0.25, 0.0851], ["Cl", "2e", 0.9912, 0.25, 0.8521], ["Cl", "2e", 0.9937, 0.25, 0.5435], ["Cl", "4f", 0.327, 0.5041, 0.6698], ["Cl", "4f", 0.3452, 0.0098, 0.1629]], "relaxed_in": "r²SCAN+U+rVV10 (U = 1.7 eV on Mn)", "before_relaxation": {"source": "a calculated one from the Alexandria database", "space_group": "P-3m1", "cell": {"a": 7.19, "c": 9.585}, "sites": [["Cs", "1a", 0, 0, 0], ["Cs", "2d", "1/3", "2/3", 0.3386], ["Cu", "2d", "1/3", "2/3", 0.7578], ["Mn", "1b", 0, 0, 0.5], ["Cl", "2d", "1/3", "2/3", 0.9864], ["Cl", "6i", 0.1612, 0.8388, 0.6538]]}}, "values": {"formation_energy_eV_per_atom": -1.591, "energy_above_hull_meV_per_atom": 42, "band_gap_eV": 0.0, "states_at_fermi_level_per_eV_per_atom": 0.31, "unenhanced_sommerfeld_coefficient_mJ_per_K2_per_mol_of_atoms": 0.73, "density_g_per_cm3": 3.55, "volume_Å3_per_atom": 28.89, "magnetic_order": "ferrimagnetic", "kind_of_order_is_decided_in_this_method": false, "net_moment_μB_per_formula_unit": 4.0, "dimensions_of_bonding": 3, "is_polar": false, "nearest_neighbours_Å": {"Cu–Cl": 2.16, "Mn–Cl": 2.49, "Cs–Cl": 3.27}, "neighbours": {"Cs1": "11 Cl at 3.46 to 4.26 Å [1 more Cl at 5.10 Å]", "Cs2 and Cs3": "10 Cl at 3.27 to 3.68 Å", "Cu1 and Cu2": "4 Cl at 2.16 to 2.47 Å [CuCl₄, with angles of 101 to 138°]", "Mn": "6 Cl (3 at 2.49, 2 at 2.51 and 1 at 2.63 Å) [MnCl₆ octahedron, angles 86 to 93°]", "Cl1, Cl2, Cl5 and Cl6": "1 Cu at 2.25 to 2.47 Å, 1 Mn at 2.49 to 2.63 Å (Cu–Cl–Mn 166 to 173°) and 4 Cs at 3.49 to 3.77 Å", "Cl3": "1 Cu at 2.17 Å and 3 Cs (1 at 3.36 and 2 at 3.82 Å)", "Cl4": "1 Cu at 2.16 Å and 4 Cs (1 at 3.27, 1 at 3.46 and 2 at 4.26 Å)"}, "shortest_distances_of_other_pairs_Å": {"Cs–Cu": 3.92}, "lowest_mixture_of_other_formulas": [{"formula": "Cs3Cu3Cl8", "space_group": "C2/c", "share_of_atoms": 0.5, "formation_energy_eV_per_atom": -1.432, "structure_is_by_analogy": true}, {"formula": "CsMnCl3", "space_group": "R-3m", "share_of_atoms": 0.268, "formation_energy_eV_per_atom": -1.982, "structure_is_from": "the Materials Project"}, {"formula": "Cs2MnCl4", "space_group": "I4/mmm", "share_of_atoms": 0.125, "formation_energy_eV_per_atom": -2.071, "structure_is_from": "the Materials Project"}, {"formula": "CsCu2Cl3", "space_group": "P-1", "share_of_atoms": 0.107, "formation_energy_eV_per_atom": -1.184, "structure_is_by_analogy": true}], "energy_above_that_mixture_meV_per_atom": 42}, "notes_on_the_results": {"notes": ["The crystal's relaxation began in space group P-3m1 with 14 atoms in the primitive cell, and didn't keep that symmetry.", "Through its 4 Cl, each Cu shares corners with 3 Mn. Through its 6 Cl, Mn shares corners with 6 Cu. That count leaves out Cs.", "The CsCu₂Cl₃ in the mixture lies 31 meV per atom below a measured form, which is in space group Cmcm (COD 7246301).", "The magnetic order is undecided, since an order that lay near or below parallel spins in rougher runs has no final run on this structure.", "Occupations of the d shells' natural orbitals, out of 1 for each spin, with U = 1.7 eV on Mn: Mn, majority 1.00 × 3, 0.98, 0.96 and minority 0.11, 0.10, 0.03 × 3.", "The electrons with a U may settle in several states, and this is the lowest that a search found in this cell.", "Its Fermi level lies about 0.2 eV below a gap of about 3.0 eV, with 2 holes between them for every 28 atoms.", "The crystal comes out as a metal with its U, which suits insulators: a U favours moments, and an order of charges or orbitals that would open a gap can be missed."]}, "run_times": {"relaxation_and_ground_state": ["The learned potential PET-OMat, first guess at the structure, which DFT may not use (14 atoms): 14 s on 4 vCPUs (AMD EPYC).", "r²SCAN+U+rVV10 single point, 3 runs (14 atoms, spin-polarised): from 21 s (48 k-points, light settings) to 55 s (36 k-points) on 4 vCPUs (Intel Xeon), summing to 1.7 min.", "r²SCAN+U+rVV10 single point, 23 runs (spin-polarised): from 7 s (14 atoms, 48 k-points, light settings) to 4.0 min (56 atoms, 48 k-points, light settings) on 16 vCPUs, summing to 22 min.", "r²SCAN+U+rVV10 search for the lowest filling of the orbitals, 2 runs (14 atoms, 9 k-points, spin-polarised, light settings): 57 to 76 s each on 4 vCPUs (Intel Xeon).", "r²SCAN+U+rVV10 search for the lowest filling of the orbitals (56 atoms, 4 k-points, spin-polarised, light settings): 1.8 min on 16 vCPUs (Intel Xeon).", "r²SCAN+U+rVV10 relaxation, 4 runs (spin-polarised): from 25 s (14 atoms, 108 k-points, 5 steps) to 4.9 min (56 atoms, 24 k-points, 11 steps) on 16 vCPUs (Intel Xeon), summing to 6.8 min.", "r²SCAN+U+rVV10 single point with band energies, 2 runs (28 atoms, 120 k-points, spin-polarised): 2.0 min (bands at 117 k-points) and 3.5 min (bands at 44 k-points) on 16 vCPUs.", "Together these used 9.9 vCPU-hours."]}}